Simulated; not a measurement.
{"material": "amorphous Al₅₁B₄₉ oxide", "nominal_atomic_percent": {"Al": 20.4, "B": 19.6, "O": 60.0}, "how_its_cells_were_made": "The learned potential PET-MAD-S 1.6 cooled 6 melts of about 100 atoms (starting temperature 3200 to 3500 K) at 88 to 96 K/ps, with its pressure corrected to DFT's, to 45% of their starting temperature, and then to 300 K in a few ps. VASP, in r²SCAN+rVV10 without spin, then relaxed each glass's atoms and volume at 0 K. Springs kept the hot anions from pairing. So fast a quench leaves more disorder than a real glass has, and the composition may really crystallise or unmix.", "cells": 6, "density": {"method": "The volume that VASP's r²SCAN+rVV10 gave after the learned potential's quench.", "known_error": "It was 4% from the measured density (root mean square) in 45 oxide glasses and dense films.", "g_per_cm3": 2.52}, "thermal_conductivity": {"method": "Calculated by the harmonic theory of Allen and Feldman, in r²SCAN+rVV10 without spin, by our plane-wave PAW DFT code. That relaxed each cell's atoms again at its volume, to 0.003 eV/Å, and found its force constants by perturbation theory, at 500 eV and Γ. They were interpolated to 4×4×4 wavevectors, with the long-ranged forces of the Born charges. A mode's diffusivity sums its couplings to the others by the heat flux, and we gave that sum's delta function a Gaussian's standard deviation of 1.7 to 1.8 meV, which is four spacings of the lower half of the modes. The modes have Bose–Einstein statistics, and the structure is frozen at every temperature. Anharmonicity, the long free paths of sound waves, any electrons' heat and a film's interfaces are left out.", "known_error": "It usually reads low, and it failed its check on films. For about 55 bulk oxide glasses at room temperature, it gave a median 0.8 of the measured value, and 0.65 to 1.1 for eight in ten. About a quarter of those were measured as diffusivities, which we multiplied by our own heat capacities. For 19 oxide and nitride films the median was 0.8 too, but that range was 0.5 to 1.6, and it predicted the changes between one laboratory's films no better than assuming none. In–Zn and In–Ga–Zn oxides read 0.45 to 0.75, and no oxide of Hf or Zr could be checked. Other temperatures are nearly unchecked, and the cold values can be much lower still, as Si₃N₄'s was at 100 K.", "numerical_tests": "In tests on three to fourteen oxide cells each, other k-points, a higher cutoff or HSE06 moved the value at 300 K by under 2%. Twice the atoms moved Al₂O₃'s by 2%, and SiO₂'s by −1 ± 8%. VASP's force constants, with our own sum, agreed within 3% in two cells.", "cautions": ["Some of these results are doubtful; see the notes after them."], "at_300_k_w_per_m_k": 0.923, "its_standard_error_over_the_cells": 0.02, "by_cell_at_300_k_w_per_m_k": {"1": 0.928, "2": 0.983, "3": 0.93, "4": 0.847, "5": 0.902, "6": 0.948}, "thermal_diffusivity_at_300_k_mm2_per_s": 0.44, "by_temperature_w_per_m_k": {"100 K": 0.411, "150 K": 0.599, "200 K": 0.739, "250 K": 0.844, "300 K": 0.923, "400 K": 1.03, "500 K": 1.1, "600 K": 1.14}, "notes_on_the_results": {"cautions": ["In cell 5, some interpolated modes away from Γ are imaginary, and are left out.", "In cell 5, halving or doubling the Gaussian changes the value at 100 K by 11%."]}}, "minimum_thermal_conductivity": {"method": "Cahill and Pohl's formula, for comparison, with the speeds of sound from Voigt's averages of VASP's r²SCAN+rVV10 elastic constants. For those a learned potential proposed how the ions follow a strain.", "known_error": "For about 75 oxides and nitrides, the value at 300 K was a median 1.0 times the measured one, and 0.7 to 1.6 for eight in ten. Such cells' Young's moduli average about a fifth under the measured ones, so the speeds are probably a tenth low.", "longitudinal_and_transverse_speeds_km_per_s": [6.26, 3.51], "at_300_k_w_per_m_k": 1.2, "at_high_temperature_w_per_m_k": 1.5}, "thermodynamics": {"method": "Our harmonic sums over the same r²SCAN+rVV10 modes of our DFT code, at constant volume.", "known_error": "They weren't checked against measurements. They leave out anharmonicity, expansion, the glass transition and the configurational entropy.", "heat_capacity_j_per_g_k": {"100 K": 0.273, "150 K": 0.443, "200 K": 0.594, "250 K": 0.724, "300 K": 0.832, "400 K": 0.997, "500 K": 1.11, "600 K": 1.19}, "vibrational_entropy_at_300_k_j_per_k_and_mole_of_atoms": 12.8, "zero_point_energy_mev_per_atom": 110.0}, "vibrations": {"method": "Our sums over the same harmonic r²SCAN+rVV10 modes and Allen–Feldman diffusivities of our DFT code, with the cells pooled. A participation ratio is 1 where all atoms share a mode's energy equally.", "known_error": "They weren't checked against measurements. In four cells of various glasses, VASP's wavenumbers agreed within about 5 cm⁻¹ (root mean square). So small a cell describes the lowest band poorly, and overstates a localised mode's participation ratio.", "columns": ["per cent of the modes", "their mean diffusivity in mm²/s", "per cent of the conductivity at 300 K", "their mean participation ratio at Γ", "per cent of the infrared intensity at Γ, by the Born charges of every cell"], "by_wavenumber_per_cm": {"0 to 100": [4.1, 0.862, 13.7, 0.34, 0.2], "100 to 200": [11.5, 0.581, 25.2, 0.41, 1.0], "200 to 300": [12.0, 0.497, 21.0, 0.43, 2.1], "300 to 400": [10.7, 0.445, 15.1, 0.41, 3.7], "400 to 500": [8.9, 0.383, 9.3, 0.41, 5.1], "500 to 600": [8.6, 0.302, 6.0, 0.37, 6.7], "600 to 700": [10.9, 0.227, 4.6, 0.31, 11.9], "700 to 800": [8.7, 0.235, 3.1, 0.29, 10.0], "800 to 900": [5.0, 0.181, 1.1, 0.17, 6.6], "900 to 1000": [3.7, 0.107, 0.3, 0.15, 4.3], "1000 to 1100": [3.3, 0.067, 0.1, 0.1, 3.5], "1100 to 1200": [2.1, 0.098, 0.1, 0.08, 7.4], "1200 to 1300": [3.2, 0.158, 0.2, 0.1, 9.5], "1300 to 1400": [1.9, 0.109, 0.1, 0.06, 6.5], "1400 to 1500": [3.2, 0.178, 0.1, 0.08, 12.0], "1500 to 1600": [2.1, 0.233, 0.1, 0.07, 8.4], "1600 to 1700": [0.3, 0.128, 0.0, 0.02, 1.1]}}, "dielectric_response": {"method": "Perturbation theory in r²SCAN+rVV10 by our DFT code, on a shifted 2×2×2 mesh, with the ions' part from the harmonic modes at Γ. One soft mode can dominate that part in a cell, so these are medians over every cell.", "known_error": "These weren't themselves checked against measurements. In 356 oxide cells both constants were a median 2% above those of a method in VASP, whose static constant erred by about 25% against measured oxides. That one was 1.6 to 1.8 times too high for five of nine films with much La or Zr, and only 0.4 to 0.6 of the four highest measured constants, those of Nb₂O₅, SrTa₂O₆, LaLuO₃ and a bismuth borate.", "electronic_dielectric_constant": 2.48, "static_dielectric_constant": 6.09, "mean_born_charges_e": {"Al": 2.79, "B": 2.2, "O": -1.67}}, "run_times": ["r²SCAN+rVV10 relaxation, perturbation theory with a field and Allen–Feldman sums in our DFT code, 6 runs (100 atoms): 306 to 416 s each on 16 vCPUs (AMD EPYC)."]}